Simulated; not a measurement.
{"series": "W((CH3)3CN)(N(CH3)2)2* → W((CH3)3CN)(N(CH3)2)* + N(CH3)2*, on the clean faces of conductors", "what_changes": "the face", "about": "These values are gathered from the members' own records, and the series may have further members that aren't given here. A pair of members is compared in the methods that have both. The methods disagree on it if two put it in opposite orders, each by more than any stated margin, and it's otherwise too close to tell if one is within that margin. Signs are counted likewise. A percentage is null where the mean size is within the margin. Agreement between methods doesn't show that they're right.", "quantities": [{"quantity": "the reaction's energy, in eV", "methods_and_checks": ["Plane-wave PAW DFT. rev-vdW-DF2 made the structures and vibrations, from starts that learned potentials proposed, and r²SCAN+rVV10, optB88-vdW and RPBE are single points on those structures. optB88-vdW is close kin to rev-vdW-DF2, so their agreement shows little, and RPBE has no dispersion, so it binds large fragments too weakly. A star marks what is adsorbed. Each fragment is alone in its cell on a clean face, where a film that grows is crowded and rough. Energies are electronic, with no zero-point energy unless they say so. Against 9 binding energies of H, O and small molecules on Ru, Rh and Ir, derived from measurements, the mean absolute error was 0.33 eV (29% of the mean size) in rev-vdW-DF2, 0.49 (43%) in r²SCAN+rVV10, 0.33 (29%) in optB88-vdW and 0.29 (25%) in RPBE. In rev-vdW-DF2, all of them were too strong. RPBE's error is mostly that of NH₃ and two alkanes, which it binds too weakly or not at all. In rev-vdW-DF2, 7 differences between them of over 0.2 eV (0.61 on average) were 25% off, and 100% had the right sign. So rev-vdW-DF2 missed our pass mark (0.2 eV and 25%, with differences under 50% off and 85% right in sign). Trends between faces are barely tested. No measured case had a halogen, a precursor or a large ligand, or was on Mo or a compound. In all 26 whole reactions that were checked against tabulated enthalpies (of metal halides, carbonyls and RuO₄), all four methods put the way from the gaseous precursor to the film too far uphill, by a mean 1.6 to 1.9 eV a molecule (47% to 57% of the mean size). Their spread doesn't show this error, and how it's shared among the steps is unknown."], "members": [{"member": "W(110)", "rev-vdW-DF2": -0.48, "r²SCAN+rVV10": -0.49, "optB88-vdW": -0.5, "RPBE": -0.62}, {"member": "tetragonal WSi₂(112)", "rev-vdW-DF2": -0.59, "r²SCAN+rVV10": -0.58, "optB88-vdW": -0.61, "RPBE": -1.07}], "agreement": {"margin": 0.05, "all methods but RPBE": {"on_each_member's_sign": {"agree": 2, "disagree": 0}, "on_each_pair's_order": {"agree": 1, "disagree": 0}}, "all methods": {"on_each_member's_sign": {"agree": 2, "disagree": 0}, "on_each_pair's_order": {"agree": 1, "disagree": 0}}, "r²SCAN+rVV10 against rev-vdW-DF2": {"on_each_member's_sign": {"agree": 2, "disagree": 0}, "on_each_pair's_order": {"agree": 1, "disagree": 0}, "mean_difference": 0.0, "mean_absolute_difference_as_percent_of_the_mean_size": 1.9, "mean_absolute_difference_in_changes_between_members_as_percent_of_their_mean_size": 18.2}, "optB88-vdW against rev-vdW-DF2": {"on_each_member's_sign": {"agree": 2, "disagree": 0}, "on_each_pair's_order": {"agree": 1, "disagree": 0}, "mean_difference": -0.02, "mean_absolute_difference_as_percent_of_the_mean_size": 3.7, "mean_absolute_difference_in_changes_between_members_as_percent_of_their_mean_size": 0.0}, "RPBE against rev-vdW-DF2": {"on_each_member's_sign": {"agree": 2, "disagree": 0}, "on_each_pair's_order": {"agree": 1, "disagree": 0}, "mean_difference": -0.31, "mean_absolute_difference_as_percent_of_the_mean_size": 57.9, "mean_absolute_difference_in_changes_between_members_as_percent_of_their_mean_size": 309.1}}}, {"quantity": "the barrier, as the rise from the reactants to the highest of them, the top and the products, in eV", "methods_and_checks": ["Plane-wave PAW DFT. rev-vdW-DF2 made the structures and vibrations, from starts that learned potentials proposed, and r²SCAN+rVV10, optB88-vdW and RPBE are single points on those structures. optB88-vdW is close kin to rev-vdW-DF2, so their agreement shows little, and RPBE has no dispersion, so it binds large fragments too weakly. A star marks what is adsorbed. Each fragment is alone in its cell on a clean face, where a film that grows is crowded and rough. Energies are electronic, with no zero-point energy unless they say so. Against 15 barriers of small molecules on Ru, Rh, Ir and NiAl, derived from measurements (three are those of functionals that match molecular beams, one of them RPBE), the mean absolute error was 0.41 eV (46% of the mean size) in rev-vdW-DF2, 0.50 (55%) in r²SCAN+rVV10, 0.35 (39%) in optB88-vdW and 0.16 (18%) in RPBE. On average rev-vdW-DF2 put the 7 from the gas 0.56 eV (77%) too low, the 5 splittings on the surface 0.29 eV (31%) too low and the 3 recombinations 0.28 eV (22%) too high. In rev-vdW-DF2, 29 differences between them of over 0.2 eV (0.87 on average) were 58% off, and 86% had the right sign. So rev-vdW-DF2 missed our pass mark (0.2 eV and 25%, with differences under 50% off and 85% right in sign). RPBE met it. Trends between faces are barely tested. No measured case had a halogen, a precursor or a large ligand, or was on Mo or a silicide. In all 26 whole reactions that were checked against tabulated enthalpies (of metal halides, carbonyls and RuO₄), all four methods put the way from the gaseous precursor to the film too far uphill, by a mean 1.6 to 1.9 eV a molecule (47% to 57% of the mean size). Their spread doesn't show this error, and how it's shared among the steps is unknown."], "members": [{"member": "W(110)", "rev-vdW-DF2": 1.04, "r²SCAN+rVV10": 1.09, "optB88-vdW": 1.04, "RPBE": 1.02}, {"member": "tetragonal WSi₂(112)", "rev-vdW-DF2": 0.15, "r²SCAN+rVV10": 0.19, "optB88-vdW": 0.13, "RPBE": 0.06}], "agreement": {"margin": 0.05, "all methods but RPBE": {"on_each_member's_sign": {"agree": 2, "disagree": 0}, "on_each_pair's_order": {"agree": 1, "disagree": 0}}, "all methods": {"on_each_member's_sign": {"agree": 2, "disagree": 0}, "on_each_pair's_order": {"agree": 1, "disagree": 0}}, "r²SCAN+rVV10 against rev-vdW-DF2": {"on_each_member's_sign": {"agree": 2, "disagree": 0}, "on_each_pair's_order": {"agree": 1, "disagree": 0}, "mean_difference": 0.045, "mean_absolute_difference_as_percent_of_the_mean_size": 7.6, "mean_absolute_difference_in_changes_between_members_as_percent_of_their_mean_size": 1.1}, "optB88-vdW against rev-vdW-DF2": {"on_each_member's_sign": {"agree": 2, "disagree": 0}, "on_each_pair's_order": {"agree": 1, "disagree": 0}, "mean_difference": -0.01, "mean_absolute_difference_as_percent_of_the_mean_size": 1.7, "mean_absolute_difference_in_changes_between_members_as_percent_of_their_mean_size": 2.2}, "RPBE against rev-vdW-DF2": {"on_each_member's_sign": {"agree": 2, "disagree": 0}, "on_each_pair's_order": {"agree": 1, "disagree": 0}, "mean_difference": -0.055, "mean_absolute_difference_as_percent_of_the_mean_size": 9.2, "mean_absolute_difference_in_changes_between_members_as_percent_of_their_mean_size": 7.9}}}]}